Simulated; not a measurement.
{"formula": "CoPt(NH3)4(C2O4)2·4H2O", "space_group": "I222", "property": "refractive index and optical absorption", "method": {"name": "r²SCAN+U+rVV10 by independent particles, moved to HSE06's gap, without excitons, local fields, phonons or spin–orbit coupling", "program": "dft", "known_error": "We have no test on magnets, and in our tests on 54 other crystals with direct gaps over 1.2 eV, it missed the refractive index measured below the gap by 3% on average."}, "notes": ["In a magnet one shift for all transitions is crude, and those within an ion's own shell, which colour many such crystals, are missing. If p, d or f levels of Pt form a band edge, spin–orbit coupling mixes them, which can brighten a weak or forbidden transition, though not one that parity forbids, and can shrink the spread between polarisations.", "Spin–orbit coupling, which is left out, narrows the band gap by an estimated 0.30 eV, and may move the onsets by as much.", "The onsets share the error of HSE06's gap. In our tests on 44 magnetic insulators of 3d metals, HSE06 missed the measured gap, mostly an edge of absorption, by 0.7 eV on average, and was usually too wide.", "Coordinates of k are in the reciprocal axes of the conventional cell.", "The remaining notes are on the crystal's structure and ground state.", "In our tests on oxides, the gap in r²SCAN with a U missed measured ones by 0.5 eV on average, and was about as often too wide as too narrow.", "With spin–orbit coupling a gap in r²SCAN+U+rVV10 is usually too narrow, so it needn't be nearer the real one than the gap without.", "r²SCAN+U+rVV10 can choose the wrong magnetic order, or give one to a crystal that really has none."], "caution": "The crystal's structure or ground state is in some doubt; see the notes after the results.", "structure": {"cell": {"a": 7.085, "b": 7.077, "c": 15.076}, "sites": [["N", "8k", 0.2074, 0.0025, 0.405], ["H", "8k", 0.0056, 0.3895, 0.3138], ["H", "8k", 0.1395, 0.4983, 0.5541], ["H", "8k", 0.1491, 0.0182, 0.3434], ["H", "8k", 0.2007, 0.387, 0.9125], ["H", "8k", 0.2124, 0.3821, 0.0959], ["Co", "2a", 0, 0, 0], ["Pt", "2c", 0, 0, 0.5], ["C", "8k", 0.0061, 0.11, 0.1821], ["O", "4e", 0.2834, 0, 0], ["O", "4j", 0, 0.5, 0.3533], ["O", "8k", 0.0039, 0.1899, 0.1068], ["O", "8k", 0.0176, 0.1884, 0.2555]], "relaxed_in": "r²SCAN+U+rVV10 (U = 2.3 eV on Co)", "starting_structure": "a calculated one from the Open Quantum Materials Database"}, "values": {"refractive_index_at_long_wavelengths": 1.61, "electronic_permittivity": 2.59, "refractive_index_at_589_nm": 1.63, "refractive_index_at_589_nm_by_polarisation": {"along a": 1.55, "along b": 1.6, "along c": 1.74}, "birefringence_at_long_wavelengths": 0.179, "birefringence_at_589_nm": 0.193, "abbe_number": 44, "onset_of_direct_absorption_at_1_per_μm_eV": 4.52, "onset_above_band_gap_eV": 0.03, "onset_of_direct_absorption_at_10_per_μm_eV": 4.57, "direct_absorption_at_589_nm_per_μm": 0, "efficiency_of_an_ideal_solar_cell_0.5_μm_thick_by_direct_absorption_percent": 0.0}, "ground_state": {"method": "r²SCAN+U+rVV10", "program": "dft", "energy_above_hull_meV_per_atom": 47, "magnetic_order": "ferromagnetic", "kind_of_order_is_decided_in_this_method": false}, "notes_on_the_results": {"notes": ["Every transition is moved up by 0.98 eV, which makes the least direct gap 4.51 eV, as in HSE06. That is also its band gap, to within 0.02 eV.", "The transition across r²SCAN+U+rVV10's least direct gap, at a point near k = (0.58, 0, 0), is forbidden or nearly so: its Kane energy 2|p|²/m is under 0.01 eV. The first transition at that point whose mean Kane energy is 1 eV or more lies 2.19 eV higher. But absorption is strong just above that gap, so the transition across the least direct gap doesn't describe the edge.", "Some polarisation reaches 1 per μm at 4.51 eV, and at 4.95 eV all of them do, a spread of 0.43 eV. By axis, it is first reached at 4.83 eV along a, 4.77 eV along b and 4.51 eV along c. In between, the strongest absorption falls back to 0.75 per μm, at 4.75 eV.", "Up to 12 eV, the mean ε₂, smoothed by 0.1 eV, has 6 peaks, of which the lowest in energy and the most prominent are 0.44 at 4.6 eV, 2.6 at 6.7 eV, 4.1 at 9.2 eV and 2.4 at 10.0 eV.", "The remaining notes are on the crystal's structure and ground state.", "The magnetic order is undecided, since the lowest states are too close to rank with confidence. The spins lie 7.1 Å or more apart and hardly couple, so they would be paramagnetic at all but the lowest temperatures."]}, "run_times": {"this_property": ["HSE06 single point with band energies (42 atoms, 16 k-points, bands at 5 k-points, spin-polarised): 61 s on 16 vCPUs (AMD EPYC).", "r²SCAN+U+rVV10 single point with independent-particle optics (42 atoms, 128 k-points, 189 bands, k·p interpolation between the k-points, spin-polarised): 1.8 min on 16 vCPUs (AMD EPYC).", "r²SCAN+U+rVV10 single point with independent-particle optics (42 atoms, 128 k-points, 1 k-point for the optics, 72 empty bands, spin-polarised): 1.7 min on 16 vCPUs (AMD EPYC).", "Together these used 71 vCPU-minutes."]}}